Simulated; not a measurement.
{"material": "amorphous SiO₂/largely crystalline HfO₂ with an oxide layer of Tb", "family": "dipole layers between amorphous silica and largely crystalline hafnia", "design": {"dopant": "Tb", "codopant": null, "share": 50}, "added_cations_1e14_per_cm2": {"Tb": 7.26}, "method": "Learned potentials made this structure. NEP89 quenched the two films, and PET-MAD relaxed them, and then, with every mass set to 25 u, melted the middle of the stack at 5000 K, held it at 3200 K for 4.5 ps, cooled it to 1400 K in 9 ps and then to 100 K, and relaxed it. r²SCAN in our DFT code at 500 eV (PAW, Γ point, dipole correction) then relaxed it for up to 12 steps, towards 0.12 eV/Å. Atoms tagged 0 stayed where the potentials put them, and those tagged 2 moved as one body. The undoped stacks' and crystalline oxides' values were calculated beforehand in our DFT code, with the same PAW files. A threshold shift is the vacuum step of a blank, which is the same stack with a layer of HfO₂, less this stack's. The learned potential is poor for open 4f shells, so it melted Y in place of Tb, and only the DFT relaxation tells the two apart. There Tb is trivalent, with its 4f electrons held in the core, so their levels are left out of the gap.", "check_against_measurements": "This method missed its check: for six elements, differences between mean shifts were 0.32 V off, where 0.25 was allowed and predicting no change gives 0.44. That supports a large change's direction, and not its size. The other quantities are unchecked. No measured shift was compared for Tb.", "limits": "There is no silicon channel, gate metal or fixed charge, and the layer was put at the interface by hand. The potentials have no explicit long-range electrostatics. PET-MAD's energies favour large dipoles more than r²SCAN's do, so it probably exaggerates differences between layers. The slab's free faces can set its gap. The melt's height is fixed by an assumed volume for each oxide, which the added thickness mostly repeats.", "note": "This is one small glass. Its step scatters from glass to glass by 0.6 to 1.2 V, depending on the layer, so only the mean of many is a prediction. A state's shares are as our DFT code divides it among the atoms, and another division would give other shares.", "caution": "Some of these results are doubtful; see the notes after them.", "zero_of_the_shifts": "The blank only adds HfO₂ to HfO₂, which should shift nothing, yet its vacuum step lies 0.26 ± 0.05 V from that of the stack with no layer, for an unknown cause. So the zero of these shifts is unsure by about that much, and those from the blank were mostly more negative than the measured ones.", "threshold_shift_of_all_cells_V": {"mean": -0.387, "standard_error": 0.08, "cells": 128, "mean_from_the_stack_with_no_layer": -0.123}, "r2SCAN": {"vacuum_step_hafnia_less_silica_eV": -0.389, "slab_gap_eV": 3.952, "highest_filled_state_shares": {"O": 0.94, "Si": 0.0, "Hf": 0.06, "Tb": 0.0}, "lowest_empty_state_shares": {"O": 0.7, "Si": 0.21, "Hf": 0.02, "Tb": 0.07}, "threshold_shift_V": -1.072, "largest_force_left_eV_per_angstrom": 0.206, "dopants": {"Tb": {"effective_coordination_number": 5.09, "oxygen_bond_angstrom": 2.267, "share_of_its_oxygens_on_Si": 0.35, "share_of_its_oxygens_on_Hf": 0.62}}, "Si_O_Si_bridges": 44, "oxygens_on_one_Si": 8, "O_O_bonds": 0}, "structure_from_the_learned_potentials": {"cell_angstrom": [10.5, 10.5, 29.0], "elements": "O Si O O O O O O O O O O O Si Si Si O O Si Si O O O O Si Si O Si Si O Si O Si O O O O Si O Si Si O O O Si O O O O O Si O O O O O O O Si O Si O Si O O Si Si Si Si O O O Hf O O Hf Hf O O O O O O O O O O O O Hf O O O Hf O Hf O O O O O O Hf O Hf O O Hf Hf Hf O O Hf O O O Hf Hf O O O O Hf O Hf Hf O Hf O Hf O Hf O O Hf Hf O O O Hf O O O Hf O Tb Tb O Tb Tb O O O Tb Tb Tb O Tb O O O O O O", "tags": "01100111000100001100110111110001100100111000001010010110000111100011001111121122222111212221111211212221112211212222112211212122112221122211121211111111111111111111", "positions_angstrom": [[9.02, 7.674, 6.032], [8.522, 7.741, 12.0], [3.664, 8.022, 10.393], [6.569, 7.898, 8.642], [5.704, 0.952, 7.684], [5.763, 8.165, 17.943], [7.922, 6.292, 12.367], [2.743, 1.556, 9.835], [7.184, 9.766, 6.094], [5.627, 4.313, 5.466], [6.888, 3.154, 7.351], [1.475, 3.609, 10.839], [9.786, 10.264, 5.992], [10.114, 6.482, 6.37], [3.222, 9.884, 6.312], [6.782, 3.162, 5.722], [10.043, 7.868, 12.56], [4.029, 6.877, 15.315], [4.653, 4.762, 6.732], [9.652, 3.538, 6.006], [5.577, 5.61, 10.219], [2.601, 9.097, 12.723], [3.261, 10.345, 7.864], [5.904, 2.911, 9.712], [7.144, 5.193, 13.237], [2.181, 7.886, 9.738], [1.701, 9.499, 9.742], [0.703, 6.674, 12.298], [9.175, 4.836, 8.628], [6.327, 1.685, 5.232], [5.993, 0.391, 6.16], [7.058, 9.966, 10.222], [3.857, 8.396, 11.974], [0.166, 2.249, 5.865], [3.303, 5.57, 6.307], [9.891, 2.607, 12.199], [5.41, 5.811, 7.698], [2.508, 6.942, 6.724], [5.114, 9.433, 12.054], [5.519, 4.082, 10.79], [7.752, 8.803, 9.336], [2.224, 7.022, 8.317], [3.272, 8.268, 6.232], [9.987, 6.098, 7.962], [8.67, 9.215, 6.522], [1.891, 0.118, 5.691], [8.57, 7.865, 10.381], [4.352, 3.371, 7.568], [6.721, 1.002, 12.386], [10.084, 5.055, 5.56], [0.534, 0.724, 6.394], [9.623, 4.232, 10.032], [1.067, 7.062, 6.013], [2.546, 1.748, 12.448], [6.409, 4.099, 12.194], [8.748, 9.251, 8.144], [8.274, 3.358, 5.151], [9.363, 3.619, 7.59], [5.638, 2.512, 8.157], [4.066, 3.486, 11.305], [6.611, 10.029, 11.81], [6.064, 6.046, 14.121], [10.446, 3.866, 11.37], [4.597, 10.316, 5.592], [0.81, 0.624, 8.024], [6.348, 6.304, 8.897], [2.688, 2.616, 11.084], [4.39, 6.012, 13.995], [2.168, 0.381, 8.914], [7.698, 5.417, 8.892], [7.583, 8.923, 12.589], [1.279, 7.055, 10.802], [0.521, 7.943, 18.39], [9.198, 9.23, 18.06], [7.484, 6.028, 19.609], [2.154, 0.912, 23.417], [2.301, 0.241, 19.883], [0.356, 9.034, 20.172], [3.903, 7.311, 23.848], [3.903, 10.118, 23.789], [7.402, 10.12, 23.797], [7.405, 2.062, 23.847], [3.904, 4.869, 23.794], [7.526, 0.796, 19.08], [5.32, 1.674, 17.991], [4.188, 6.374, 19.521], [9.144, 4.916, 21.841], [2.264, 6.927, 18.076], [9.152, 7.637, 22.033], [9.153, 0.915, 23.419], [5.652, 10.164, 21.835], [9.391, 3.941, 18.106], [2.469, 1.681, 18.291], [5.863, 1.559, 19.936], [0.273, 1.124, 19.698], [2.154, 6.163, 23.421], [7.433, 6.728, 16.562], [6.932, 3.341, 20.195], [9.142, 10.164, 21.835], [6.005, 1.845, 14.917], [7.401, 4.871, 23.802], [5.652, 4.915, 21.84], [5.655, 0.914, 23.421], [9.464, 6.652, 18.219], [5.714, 5.01, 19.665], [3.648, 9.024, 20.16], [3.903, 2.059, 23.847], [0.404, 3.5, 22.321], [0.535, 2.649, 18.367], [2.359, 5.352, 19.653], [2.151, 4.911, 21.839], [1.634, 6.644, 13.57], [3.905, 8.749, 22.318], [2.154, 2.385, 22.029], [5.654, 7.636, 22.036], [2.151, 10.16, 21.834], [3.795, 8.214, 18.398], [9.491, 5.228, 19.705], [0.401, 10.119, 23.787], [0.404, 7.311, 23.847], [3.992, 1.125, 20.33], [0.443, 3.77, 20.2], [0.404, 8.748, 22.317], [0.402, 1.205, 16.876], [7.404, 3.505, 22.324], [9.136, 10.311, 19.774], [7.405, 7.313, 23.849], [3.904, 3.5, 22.321], [0.637, 6.364, 19.974], [6.704, 1.099, 16.591], [0.405, 2.06, 23.846], [9.152, 6.165, 23.424], [5.656, 2.387, 22.035], [5.818, 4.429, 17.716], [7.707, 7.726, 18.44], [5.655, 6.164, 23.425], [9.154, 2.388, 22.033], [0.402, 4.869, 23.792], [4.219, 6.972, 12.687], [2.389, 0.454, 16.565], [3.982, 3.845, 20.022], [2.154, 7.634, 22.031], [0.483, 8.335, 16.349], [7.403, 8.754, 22.321], [3.328, 2.013, 15.719], [8.191, 2.047, 13.651], [4.299, 2.426, 13.785], [7.969, 4.304, 14.29], [3.866, 3.259, 17.48], [5.966, 8.041, 15.739], [3.952, 4.491, 14.022], [9.547, 0.379, 13.876], [10.464, 5.242, 12.219], [2.182, 8.116, 14.992], [7.796, 4.531, 16.621], [0.944, 0.212, 12.857], [2.074, 9.589, 18.221], [9.713, 10.118, 15.913], [3.791, 9.336, 16.409], [1.509, 10.3, 14.86], [8.25, 2.173, 16.183], [7.697, 8.798, 20.19], [7.308, 9.816, 15.983], [1.935, 4.2, 18.056]]}, "structure_after_r2SCAN": {"cell_angstrom": [10.5, 10.5, 29.0], "elements": "O Si O O O O O O O O O O O Si Si Si O O Si Si O O O O Si Si O Si Si O Si O Si O O O O Si O Si Si O O O Si O O O O O Si O O O O O O O Si O Si O Si O O Si Si Si Si O O O Hf O O Hf Hf O O O O O O O O O O O O Hf O O O Hf O Hf O O O O O O Hf O Hf O O Hf Hf Hf O O Hf O O O Hf Hf O O O O Hf O Hf Hf O Hf O Hf O Hf O O Hf Hf O O O Hf O O O Hf O Tb Tb O Tb Tb O O O Tb Tb Tb O Tb O O O O O O", "tags": "01100111000100001100110111110001100100111000001010010110000111100011001111121122222111212221111211212221112211212222112211212122112221122211121211111111111111111111", "positions_angstrom": [[9.02, 7.674, 6.032], [8.637, 7.746, 11.947], [3.752, 7.911, 10.332], [6.569, 7.898, 8.642], [5.704, 0.952, 7.684], [6.021, 8.384, 17.589], [7.967, 6.288, 12.096], [2.77, 1.591, 9.764], [7.184, 9.766, 6.094], [5.627, 4.313, 5.466], [6.888, 3.154, 7.351], [1.579, 3.656, 10.776], [9.786, 10.264, 5.992], [10.114, 6.482, 6.37], [3.222, 9.884, 6.312], [6.782, 3.162, 5.722], [10.133, 7.793, 12.554], [4.296, 6.878, 15.225], [4.653, 4.762, 6.732], [9.652, 3.538, 6.006], [5.588, 5.625, 10.206], [2.733, 8.873, 12.639], [3.261, 10.345, 7.864], [5.941, 2.9, 9.697], [7.336, 5.173, 13.053], [2.235, 7.858, 9.748], [1.774, 9.502, 9.791], [0.791, 6.606, 12.3], [9.175, 4.836, 8.628], [6.327, 1.685, 5.232], [5.993, 0.391, 6.16], [7.06, 9.962, 10.262], [3.981, 8.15, 11.936], [0.166, 2.249, 5.865], [3.303, 5.57, 6.307], [10.016, 2.559, 12.033], [5.41, 5.811, 7.698], [2.508, 6.942, 6.724], [5.246, 9.164, 12.108], [5.568, 4.1, 10.742], [7.755, 8.816, 9.34], [2.224, 7.022, 8.317], [3.272, 8.268, 6.232], [9.987, 6.098, 7.962], [8.67, 9.215, 6.522], [1.891, 0.118, 5.691], [8.689, 7.963, 10.342], [4.352, 3.371, 7.568], [6.57, 0.918, 12.494], [10.084, 5.055, 5.56], [0.534, 0.724, 6.394], [9.677, 4.256, 10.004], [1.067, 7.062, 6.013], [2.715, 1.706, 12.354], [6.508, 4.047, 12.104], [8.748, 9.251, 8.144], [8.274, 3.358, 5.151], [9.363, 3.619, 7.59], [5.638, 2.512, 8.157], [4.128, 3.526, 11.268], [6.649, 9.946, 11.862], [6.3, 5.975, 14.016], [10.543, 3.863, 11.302], [4.597, 10.316, 5.592], [0.81, 0.624, 8.024], [6.348, 6.304, 8.897], [2.758, 2.628, 11.047], [4.63, 5.903, 14.002], [2.168, 0.381, 8.914], [7.698, 5.417, 8.892], [7.706, 8.904, 12.609], [1.34, 7.021, 10.796], [0.75, 8.1, 18.038], [9.449, 9.439, 17.708], [7.715, 6.262, 19.232], [2.436, 1.201, 22.998], [2.59, 0.479, 19.452], [0.595, 9.278, 19.78], [4.185, 7.6, 23.43], [4.185, 10.407, 23.371], [7.684, 10.409, 23.379], [7.687, 2.35, 23.429], [4.186, 5.158, 23.376], [7.817, 1.073, 18.596], [5.581, 1.967, 17.684], [4.427, 6.578, 19.08], [9.426, 5.204, 21.422], [2.495, 7.113, 17.591], [9.435, 7.925, 21.615], [9.435, 1.203, 23.001], [5.934, 10.452, 21.417], [9.67, 4.115, 17.671], [2.817, 1.853, 17.827], [6.099, 1.783, 19.594], [0.573, 1.37, 19.251], [2.436, 6.452, 23.003], [7.714, 7.075, 16.155], [7.215, 3.58, 19.776], [9.425, 10.453, 21.417], [6.374, 2.387, 14.951], [7.684, 5.16, 23.384], [5.935, 5.204, 21.422], [5.937, 1.202, 23.002], [9.658, 6.816, 17.833], [5.961, 5.212, 19.238], [3.935, 9.29, 19.734], [4.186, 2.348, 23.429], [0.687, 3.788, 21.903], [0.873, 2.86, 17.886], [2.624, 5.488, 19.189], [2.433, 5.2, 21.42], [1.752, 6.51, 13.536], [4.188, 9.038, 21.9], [2.437, 2.673, 21.611], [5.936, 7.925, 21.617], [2.433, 10.448, 21.416], [4.052, 8.368, 18.02], [9.747, 5.402, 19.28], [0.684, 10.407, 23.368], [0.687, 7.6, 23.429], [4.238, 1.396, 19.98], [0.787, 4.013, 19.738], [0.686, 9.037, 21.899], [0.754, 1.392, 16.459], [7.686, 3.793, 21.906], [9.441, 10.569, 19.37], [7.687, 7.601, 23.431], [4.187, 3.789, 21.902], [0.904, 6.549, 19.526], [7.157, 1.337, 16.494], [0.688, 2.348, 23.428], [9.434, 6.454, 23.006], [5.938, 2.675, 21.617], [6.114, 4.697, 17.278], [7.942, 7.968, 18.093], [5.937, 6.453, 23.007], [9.436, 2.677, 21.615], [0.685, 5.158, 23.374], [4.33, 6.696, 12.592], [2.651, 0.54, 16.197], [4.249, 4.1, 19.691], [2.436, 7.922, 21.613], [0.55, 8.347, 16.038], [7.685, 9.042, 21.903], [3.697, 1.886, 15.237], [8.412, 2.033, 13.527], [4.799, 2.343, 13.483], [8.323, 4.37, 14.009], [4.243, 3.449, 16.722], [6.147, 8.329, 15.366], [4.234, 4.375, 14.218], [9.718, 0.28, 13.468], [10.521, 5.199, 12.193], [2.348, 8.032, 14.93], [8.076, 4.944, 16.242], [1.163, 0.068, 12.589], [2.29, 9.73, 17.832], [9.958, 10.284, 15.58], [4.051, 9.399, 16.049], [1.66, 10.238, 14.616], [8.825, 1.999, 15.747], [7.947, 9.112, 19.793], [7.439, 10.092, 15.674], [2.304, 4.354, 17.551]]}, "notes_on_the_results": {"known_limit": "Where our DFT code holds a lanthanide's 4f shell in the core, it uses pslibrary's PAW files with an added f projector. That projector was set by agreement with VASP, so a repeat in VASP isn't wholly independent. "}, "run_times": ["melt and quench of 2 cells with the learned potential PET-MAD, 64 runs (164 atoms): 2,140 to 5,360 s each on 4 vCPUs (AMD EPYC, Intel Xeon).", "r²SCAN relaxation in our DFT code, 128 runs (164 atoms): 125 to 1,209 s each on 16 vCPUs (AMD EPYC, Intel Xeon).", "HSE06 single point in our DFT code, 4 runs (164 atoms): 485 to 1,834 s each on 16 vCPUs (AMD EPYC, Intel Xeon)."]}